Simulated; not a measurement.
{"formula": "KClO4", "space_group": "Pnma", "property": "band gap", "method": {"name": "HSE06, without phonons or spin–orbit coupling, but for the values that name the coupling", "program": "dft"}, "notes": ["HSE06's band edges were sought on its k-mesh, at points where the ground state's bands lie at or near their edges, and where its own levels pointed to a narrower gap. So a place that symmetry doesn't fix is usually taken from those bands, and is only rough.", "Coordinates of k are in the reciprocal axes of the conventional cell."], "caution": "The crystal's structure or ground state is in some doubt; see the notes after the results.", "values": {"band_gap_eV": 8.0, "gap_type": "indirect", "valence_top_at": "near k = (0, 0, 0.33)", "conduction_bottom_at": "Γ", "least_direct_gap_eV": 8.04, "least_direct_gap_at": "Γ", "band_gap_with_spin_orbit_eV": 8.0}, "measured": ["Measured: band gap 6.0 eV (approximate value)."], "structure": {"cell": {"a": 8.788, "b": 5.636, "c": 7.238}, "sites": [["K", "4c", 0.1807, 0.25, 0.1593], ["Cl", "4c", 0.0701, 0.25, 0.6874], ["O", "4c", 0.1951, 0.25, 0.5571], ["O", "4c", 0.4264, 0.25, 0.9084], ["O", "8d", 0.0809, 0.0406, 0.8041]], "relaxed_in": "r²SCAN", "starting_structure": "a measured one from the Crystallography Open Database"}, "ground_state": {"method": "r²SCAN", "program": "dft", "energy_above_hull_meV_per_atom": 28, "band_gap_eV": 6.76, "magnetic_order": "none"}, "notes_on_the_results": {"notes": ["At their nearest, the two edges' k-points lie 0.29 Å⁻¹ apart.", "Spin–orbit coupling doesn't change the gap in r²SCAN on this structure, and so is taken not to change HSE06's.", "The remaining notes are on the crystal's structure and ground state.", "Only estimates put some other structures of this formula higher, so one may still be lower. They rest partly on a stored DFT result in the DFT code's r²SCAN+rVV10, shifted by a fit to the scale of the DFT code's r²SCAN, and partly on structures that a learned potential relaxed, and DFT didn't."], "on_the_method": {"known_error": "In our tests on 19 crystals other than halides to which it gave over 6 eV, HSE06 missed the measured gap, mostly an edge of absorption, by 0.65 eV on average, and was usually too narrow."}}, "run_times": {"this_property": ["HSE06 single point with band energies (24 atoms, 16 k-points, bands at 2 k-points): 21 s on 16 vCPUs (AMD EPYC).", "r²SCAN+SOC single point with band energies (24 atoms, 24 k-points, with a search for the band edges over many further k-points): 19 s on 16 vCPUs (AMD EPYC).", "Together these used 11 vCPU-minutes.", "Of these, the runs added for a study of the band edges with spin–orbit coupling (methods run: r²SCAN+SOC) used 5.1 vCPU-minutes.", "A calculation may also rest on runs that weren't added for it."]}}